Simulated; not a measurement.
{"formula": "NdCuO2", "space_group": "R-3m", "property": "relaxed structure and formation energy", "method": {"name": "r²SCAN", "program": "our DFT code", "known_error": "On compounds of trivalent lanthanides with 4f in the core in our tests, it missed measured volumes by 1.5% and five formation enthalpies by 0.1 eV per atom on average. Its competing phases and elements may have used any of our builds. Put on one zero, their energies agreed within 0.13 meV per atom in nine of ten, but about one magnetic run in fifty ended in another state."}, "notes": ["A learned potential took the relaxation's first steps, and DFT finished it. No distortion of lower symmetry was looked for, except any that an order of spins or orbitals brings, so the crystal may be unstable against one.", "The hull is built from a list of measured and predicted phases of these elements, in the same method. Most of those were relaxed by a learned potential and then loosely by DFT, which in a few left the potential's cell as it was.", "The formation energy is relative to double hcp Nd, fcc Cu and O₂ molecules.", "Nd is calculated as trivalent, with its 4f electrons held in the core, so their moment and levels are left out. Its PAW file is pslibrary's, regenerated with an added f projector that was set by agreement with VASP.", "Holding 4f in the core leaves false steps in formation energy from one lanthanide to the next. In our tests against measurement, and relative to La₂O₃, the sesquioxides in plain r²SCAN are bound too weakly by 0.4 eV for each Pr, 0.25 for Nd and 0.1 for Sm, and too strongly by up to 0.1 for Tb to Er and 0.2 for Tm. Gd's and Lu's, with 4f in the valence, are 0.15 and 0.2 too weak on that scale. The steps are smaller in alloys. The energy above the hull mostly cancels these steps. r²SCAN binds monovalent Cu in oxides too weakly against divalent Cu and the metal, by about 0.1 eV for each Cu atom in our test against measurement. So it makes Cu₂O unstable against CuO and Cu, though the real one is stable. A frozen 4f shell overstates the lanthanides' contraction. In our r²SCAN tests against measured cells, insulators' volumes were typically 2% too large with Pr or Nd and 1 to 2% too small with Dy to Tm, against 0.5% too large with Y, La or Lu.", "r²SCAN puts Cu's and Ag's filled d levels too high, so such a compound's gap is typically 0.8 to 1.5 eV too narrow, and can close."], "structure": {"cell": {"a": 3.746, "c": 17.009}, "sites": [["Nd", "3a", 0, 0, 0], ["Cu", "3b", 0, 0, 0.5], ["O", "6c", 0, 0, 0.3943]], "relaxed_in": "r²SCAN", "before_relaxation": {"source": "a measured one from the Crystallography Open Database", "space_group": "R-3m", "cell": {"a": 3.71, "c": 17.1}, "sites": [["Nd", "3a", 0, 0, 0], ["Cu", "3b", 0, 0, 0.5], ["O", "6c", 0, 0, 0.392]]}}, "values": {"formation_energy_eV_per_atom": -2.435, "energy_above_hull_meV_per_atom": 38, "band_gap_eV": 2.65, "gap_is_direct": false, "least_direct_gap_eV": 2.73, "density_g_per_cm3": 5.78, "volume_Å3_per_atom": 17.23, "magnetic_order_without_4f_moments": "none", "dimensions_of_bonding": 3, "is_polar": false, "nearest_neighbours_Å": {"Cu–O": 1.8, "Nd–O": 2.4}, "neighbours": {"Nd": "6 O at 2.40 Å [NdO₆ octahedron, angles 77 to 103°]", "Cu": "2 O at 1.80 Å (180° apart)", "O": "1 Cu at 1.80 Å and 3 Nd at 2.40 Å"}, "shortest_distances_of_other_pairs_Å": {"Nd–Cu": 3.57, "Nd–Nd": 3.75, "Cu–Cu": 3.75}, "lowest_mixture_of_other_formulas": [{"formula": "Nd2CuO4", "space_group": "I4/mmm", "share_of_atoms": 0.875, "formation_energy_eV_per_atom": -2.826, "structure_is_from": "the Materials Project"}, {"formula": "Cu", "share_of_atoms": 0.125}], "energy_above_that_mixture_meV_per_atom": 38}, "measured": ["Measured at an unlisted temperature: a = 3.710 Å and c = 17.100 Å (Haas and Kordes, Zeitschrift für Kristallographie 129, 259, 1969; COD 9008171). The relaxed volume is 1.4% larger. In the measured cell, the relaxed fractional coordinates put every atom within 0.04 Å of its measured place. One Cu atom's 2 nearest O in the measured crystal lie at a mean of 1.85 Å, and in the relaxed one the same atoms lie at a mean of 1.80 Å. Either the calculation or the measurement may be at fault, since published coordinates are often much less sure than the cell.", "Measured: optical gap 3.14 eV (powder).", "Measured: volume 16.99 Å³/atom (diffraction)."], "notes_on_the_results": {"notes": ["Through its 6 O, Nd shares edges with 6 Nd. That count leaves out Cu.", "Another structure of this formula, one built by analogy in space group P6_3/mmc, lies 1 meV per atom below the crystal, which counts as a tie, and has nearly the same volume.", "The relaxed crystal is itself among the listed phases, one from the Materials Project, and the Materials Project or the COD lists a sample in its space group.", "No moments survive from a start with parallel spins.", "The band gap is indirect, from the zone-boundary point k = (0, 0, 1.5) to the zone-boundary point k = (0.5, 0, 0.5). The least direct gap lies at the zone-boundary point k = (0.5, 0, 0.5). Here k is in the reciprocal axes of the conventional cell."]}, "run_times": {"relaxation_and_ground_state": ["Our DFT code, r²SCAN single point, 2 runs (4 atoms): 7 s (196 k-points, spin-polarised) and 8 s (675 k-points) on 4 vCPUs (AMD EPYC).", "Our DFT code, r²SCAN relaxation (4 atoms, 196 k-points, 5 steps): 8 s on 4 vCPUs (AMD EPYC).", "Our DFT code, r²SCAN single point with band energies, 2 runs (4 atoms, 196 k-points): 6 s (bands at 100 k-points) and 6 s (bands at 8 k-points) on 4 vCPUs (AMD EPYC).", "Together these used 2.3 vCPU-minutes."]}}